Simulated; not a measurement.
{"formula": "Zr2CBi", "space_group": "R3m", "property": "electric field gradients and quadrupole couplings", "method": {"name": "r²SCAN", "program": "dft", "known_error": "In our tests on 74 crystals, 83 quadrupole couplings of various elements lay typically 10% from the measured ones, and within 25% four times in five, though small ones can be far off."}, "notes": ["The gradients are for atoms at rest. Vzz is the tensor's principal value of largest size. A coupling is the size of eQVzz/h, for the isotope's tabulated quadrupole moment Q (Stone, IAEA, INDC(NDS)-0833, 2021, and for Bi arXiv:2503.19488). A site's number counts its element's sites in the structure's order. The gradients are calculated with harder PAW data than usual, which can change the gradients at elements other than Bi by about a tenth.", "Spin–orbit coupling is left out, which can move the gradients at and beside Bi. In our tests it moved some heavy elements' by next to nothing, and Bi's in Bi₂Se₃ by over half."], "caution": "Some of these results are doubtful; see the notes after them.", "structure": {"cell": {"a": 3.46, "c": 21.733}, "sites": [["Zr", "3a", 0, 0, 0], ["Zr", "3a", 0, 0, 0.2218], ["C", "3a", 0, 0, 0.6096], ["Bi", "3a", 0, 0, 0.7785]], "relaxed_in": "r²SCAN", "starting_structure": "a calculated one from the Alexandria database"}, "values": {"sites": {"Zr1": {"Vzz_1e21_V_per_m2": 4.53, "asymmetry": 0.0, "isotope": "91Zr", "quadrupole_coupling_size_MHz": 19.3, "highest_NQR_line_MHz": 5.79}, "Zr2": {"Vzz_1e21_V_per_m2": 4.19, "asymmetry": 0.0, "isotope": "91Zr", "quadrupole_coupling_size_MHz": 17.8, "highest_NQR_line_MHz": 5.35}, "C": {"Vzz_1e21_V_per_m2": -0.01}, "Bi": {"Vzz_1e21_V_per_m2": -52.0, "asymmetry": 0.0, "Vzz_axis": "along c", "isotope": "209Bi", "quadrupole_coupling_size_MHz": 531, "highest_NQR_line_MHz": 88.4}}}, "ground_state": {"method": "r²SCAN", "program": "dft", "energy_above_hull_meV_per_atom": 26, "magnetic_order": "none"}, "notes_on_the_results": {"notes": ["By Löwdin's projections, Bi's p orbital along the axis of Vzz holds 1.33 electrons, and the two across it 1.10 each on average. These counts move charge from anions to cations, so they compare only between sites with like neighbours, and to about 0.03 electron. In our tests such counts followed large changes of a gradient, but not always those of about 10%.", "At Zr1, Zr2 and C, a coarser mesh of k-points may change the gradient by up to a quarter, or by 0.04 × 10²¹ V/m² where it is small.", "At C the asymmetry comes out as 0.00. Only Vzz is given as a value, and it shows only that the gradient is near zero, since in a metal so small a one may be mostly the k-mesh's noise.", "The remaining notes are on the crystal's structure and ground state.", "Another structure of this formula, one from Alexandria in space group P6_3/mmc, lies 24 meV per atom below the crystal."]}, "run_times": {"this_property": ["r²SCAN single point with electric field gradients (4 atoms, 16,384 k-points, 800 eV cutoff): 82 s on 16 vCPUs (Intel Xeon).", "r²SCAN single point with electric field gradients (4 atoms, 5,776 k-points, 800 eV cutoff): 56 s on 4 vCPUs (AMD EPYC).", "r²SCAN single point (4 atoms, 3,200 k-points): 30 s on 4 vCPUs (AMD EPYC).", "Together these used 28 vCPU-minutes."]}}